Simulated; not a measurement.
{"formula": "BaPtGa", "space_group": "P2_13", "property": "plasma frequency and Fermi velocity", "method": {"name": "r²SCAN", "program": "The DFT code and BoltzTraP2 26.3.1", "known_error": "In our tests on 28 metals, its plasma frequencies missed the measured ones by 13% in the median and were mostly too high, most of all in the magnets Fe and FeSn, at 1.7 and 2.6 times the measured."}, "notes": ["BoltzTraP2 interpolated the bands from 48 irreducible k-points. The sums over the Fermi surface are at 300 K, without spin–orbit coupling. The plasma frequency is Drude's, unscreened. All electrons are taken to have one mean free path λ, which isn't calculated. Correlations that make electrons heavier are left out."], "structure": {"cell": {"a": 6.873}, "sites": [["Ba", "4a", 0.0954, 0.0954, 0.0954], ["Pt", "4a", 0.8338, 0.8338, 0.8338], ["Ga", "4a", 0.4006, 0.4006, 0.4006]], "relaxed_in": "r²SCAN", "starting_structure": "a calculated one, made by putting other elements into a structure from the Materials Project or the Crystallography Open Database and relaxing it with the learned potential PET-OMat"}, "values": {"plasma_frequency_eV": 3.18, "rms_fermi_velocity_1e5_m_per_s": 4.23, "resistivity_times_mean_free_path_1e-16_ohm_m2": 23.0}, "ground_state": {"method": "r²SCAN", "program": "dft", "energy_above_hull_meV_per_atom": 0, "magnetic_order": "none"}, "notes_on_the_results": {"notes": ["On their own k-mesh, these sums have 0.59 states per eV and atom at the Fermi level."]}, "run_times": {"this_property": ["r²SCAN single point with band energies (12 atoms, 128 k-points, bands at 22 k-points): 24 s on 4 vCPUs (AMD EPYC).", "r²SCAN single point with band energies, 2 runs (12 atoms, 128 k-points): 13 s (bands at 48 k-points) and 42 s (bands at 320 k-points) on 16 vCPUs (AMD EPYC).", "BoltzTraP2, band interpolation and Boltzmann transport, 2 runs (12 atoms, 6 bands): 3 s (22 irreducible k-points) and 3 s (48 irreducible k-points) on 4 vCPUs (Intel Xeon).", "Together these used 17 vCPU-minutes."]}}